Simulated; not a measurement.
{"formula": "TiAl", "space_group": "Cmcm", "property": "relaxed structure and formation energy", "method": {"name": "r²SCAN", "program": "dft", "known_error": "On alloys and other crystals with few anions or none in our tests, it missed measured formation enthalpies by 0.05 eV per atom and volumes by 1.5% on average. Its competing phases and elements may have used any of our builds. Put on one zero, their energies agreed within 0.13 meV per atom in nine of ten, but about one magnetic run in fifty ended in another state."}, "notes": ["A learned potential took the relaxation's first steps, and DFT finished it. No distortion of lower symmetry was looked for, except any that an order of spins or orbitals brings, so the crystal may be unstable against one.", "The hull is built from a list of measured and predicted phases of these elements, in the same method. Most of those were relaxed by a learned potential and then loosely by DFT, which in a few left the potential's cell as it was.", "In our tests the cohesive energies of 22 transition metals missed by 0.4 eV per atom on average, and a compound carries its elements' errors in proportion.", "The states at the Fermi level are averaged over about 0.1 eV.", "The formation energy is relative to ω-Ti (lower in r²SCAN than its usual form) and fcc Al."], "values": {"formation_energy_eV_per_atom": -0.388, "energy_above_hull_meV_per_atom": 55, "cohesive_energy_eV_per_atom": 4.53, "band_gap_eV": 0.0, "states_at_fermi_level_per_eV_per_atom": 0.72, "unenhanced_sommerfeld_coefficient_mJ_per_K2_per_mol_of_atoms": 1.69, "density_g_per_cm3": 3.8, "volume_Å3_per_atom": 16.34, "magnetic_order": "none", "dimensions_of_bonding": 3, "is_polar": false, "nearest_neighbours_Å": {"Al–Al": 2.57, "Ti–Al": 2.72}, "neighbours": {"Ti": "7 Al (1 at 2.72, 4 at 2.75 and 2 at 2.92 Å) and 6 Ti (2 at 3.00 and 4 at 3.10 Å)", "Al": "4 Al (2 at 2.57 and 2 at 3.00 Å) and 7 Ti (1 at 2.72, 4 at 2.75 and 2 at 2.92 Å)"}, "lowest_mixture_of_other_formulas": [{"formula": "Ti4Al3", "space_group": "P6/mmm", "share_of_atoms": 0.583, "formation_energy_eV_per_atom": -0.397, "structure_is_by_analogy": true}, {"formula": "Ti2Al3", "space_group": "P4/m", "share_of_atoms": 0.417, "formation_energy_eV_per_atom": -0.459, "structure_is_by_analogy": true}], "energy_above_that_mixture_meV_per_atom": 34}, "measured": ["Measured on TiAl (phase not stated): band gap 0 eV (metallic, no gap).", "Measured on TiAl (P4/mmm): band gap 0 eV (metallic, no gap).", "Measured on TiAl (L1_0, P4/mmm): cohesive energy 4.51 eV per atom.", "Measured on TiAl (γ, L1_0, P4/mmm): density 3.837 g/cm³.", "Measured on TiAl (P4/mmm): density 3.8 g/cm³.", "Measured on TiAl (γ, P4/mmm): density 3.83 g/cm³.", "Measured on TiAl (P4/mmm): formation enthalpy -74.5 kJ/mol.", "Measured on TiAl (P4/mmm): formation enthalpy -75 kJ/mol (298 K).", "Measured on TiAl (P4/mmm): formation enthalpy -17.4 kcal/mol, or -0.377 eV/atom (298 K)."], "structure": {"cell": {"a": 3.002, "b": 10.435, "c": 4.172}, "sites": [["Ti", "4c", 0, 0.1672, 0.25], ["Al", "4c", 0, 0.4277, 0.25]], "relaxed_in": "r²SCAN", "before_relaxation": {"source": "a calculated one from the Alexandria database", "space_group": "Cmcm", "cell": {"a": 3.025, "b": 10.492, "c": 4.159}, "sites": [["Ti", "4c", 0, 0.1685, 0.25], ["Al", "4c", 0, 0.4273, 0.25]]}}, "notes_on_the_results": {"notes": ["The crystal lies 55 meV per atom above another structure of this formula, one from the Materials Project in space group P4/mmm. That structure has a formation energy of −0.444 eV per atom and 16.1 Å³ per atom, and is listed with 2 atoms in its primitive cell. On its own mesh of k-points, that structure's gap is zero in r²SCAN. The Materials Project or the COD lists a sample in that space group.", "The relaxed crystal is itself among the listed phases, one built by analogy with a form of HfAl.", "No lower state came from starting with parallel or opposed spins."]}, "run_times": {"relaxation_and_ground_state": ["The learned potential PET-MAD, first guess at the structure, which DFT may not use (4 atoms): 12 s on 4 vCPUs (AMD EPYC).", "r²SCAN single point, 10 runs: from 5 s (4 atoms, 480 k-points, light settings) to 20 s (8 atoms, 240 k-points, spin-polarised, light settings) on 4 vCPUs (Intel Xeon), summing to 1.9 min.", "r²SCAN single point (8 atoms, 270 k-points, spin-polarised, light settings): 8 s on 16 vCPUs (AMD EPYC).", "r²SCAN relaxation (4 atoms, 576 k-points, 6 steps): 11 s on 4 vCPUs (AMD EPYC).", "r²SCAN relaxation (4 atoms, 3,600 k-points, 6 steps): 15 s on 16 vCPUs (AMD EPYC).", "r²SCAN single point with band energies (4 atoms, 756 k-points, bands at 509 k-points): 10 s on 4 vCPUs (AMD EPYC).", "Together these used 16 vCPU-minutes."]}}